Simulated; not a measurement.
{"formula": "Na2MnSiO4", "space_group": "Pc", "property": "infrared spectrum", "method": {"name": "r²SCAN+U (U = 1.7 eV on Mn), from the harmonic vibrations at Γ and the Born charges, with those charges from Berry phases, and with the electronic permittivity in HSE06", "program": "dft", "known_error": "In our tests of r²SCAN on 200 measured infrared and Raman lines of 41 crystals, half of the frequencies were within 1.6% and nine in ten within 7%, soft ones worst, but no intensity was compared with a measurement; none of those tests was on a magnet."}, "notes": ["In our tests HSE06's electronic permittivity was 5% below the measured one in MnO, and 7 to 25% below PBEsol+U's in four oxides.", "By symmetry, the optical modes are 22A′ + 23A″, seen in both Raman and infrared spectra.", "Only a few kinds of bond are examined in naming a mode's motion, so it may also stretch others.", "The lines are at their harmonic, transverse frequencies. Stability away from Γ wasn't calculated. Intensities are areas, averaged over directions and for a mole of the formula as it's written. A relative one has the largest as 100. Brackets give the direction of the field that is absorbed. Only the main shares of the kinetic energy are given.", "The remaining notes are on the crystal's structure and ground state.", "In our tests on oxides of divalent Mn or Ni, the gap in r²SCAN with a U was mostly too narrow, by up to 1.8 eV.", "r²SCAN+U can choose the wrong magnetic order, or give one to a crystal that really has none."], "caution": "Some of these results are doubtful; see the notes after them.", "structure": {"cell": {"a": 5.327, "b": 5.636, "c": 8.753, "beta": 127.24}, "sites": [["Na", "2a", 0, 0.1642, 0], ["Na", "2a", 0.2517, 0.3187, 0.7554], ["Mn", "2a", 0.7369, 0.3181, 0.2472], ["Si", "2a", 0.4858, 0.1843, 0.5016], ["O", "2a", 0.1601, 0.2036, 0.4811], ["O", "2a", 0.4206, 0.2959, 0.3075], ["O", "2a", 0.5884, 0.0953, 0.0224], ["O", "2a", 0.7641, 0.3312, 0.6946]], "relaxed_in": "r²SCAN+U (U = 1.7 eV on Mn)", "starting_structure": "a calculated one from the Open Quantum Materials Database"}, "values": {"infrared_active_lines": 45, "strongest_line_cm-1": 880, "its_intensity_km_per_mol": 747, "total_intensity_km_per_mol": 3886, "highest_polar_longitudinal_frequency_cm-1": 983, "lines": [{"frequency_cm-1": 96, "symmetry": "A″ (∥ b)", "relative_intensity": 0, "raman_active": true, "kinetic_energy": "Mn 45%, O 32%, Na 21%"}, {"frequency_cm-1": 104, "symmetry": "A′ (⊥ b)", "relative_intensity": 0, "raman_active": true, "kinetic_energy": "Mn 35%, O 32%, Na 30%"}, {"frequency_cm-1": 115, "symmetry": "A″ (∥ b)", "relative_intensity": 0, "raman_active": true, "kinetic_energy": "O 48%, Na 31%"}, {"frequency_cm-1": 146, "symmetry": "A″ (∥ b)", "relative_intensity": 0, "raman_active": true, "kinetic_energy": "Mn 46%, O 25%, Na 20%"}, {"frequency_cm-1": 152, "symmetry": "A′ (⊥ b)", "relative_intensity": 0, "raman_active": true, "kinetic_energy": "Na 41%, O 41%, Mn 16%"}, {"frequency_cm-1": 162, "symmetry": "A′ (⊥ b)", "relative_intensity": 0, "raman_active": true, "kinetic_energy": "O 34%, Na 26%, Mn 24%"}, {"frequency_cm-1": 164, "symmetry": "A″ (∥ b)", "relative_intensity": 0, "raman_active": true, "kinetic_energy": "Na 52%, O 29%, Mn 15%"}, {"frequency_cm-1": 173, "symmetry": "A″ (∥ b)", "relative_intensity": 0, "raman_active": true, "kinetic_energy": "Na 54%, O 34%"}, {"frequency_cm-1": 183, "symmetry": "A″ (∥ b)", "relative_intensity": 0, "raman_active": true, "kinetic_energy": "Na 60%, O 22%"}, {"frequency_cm-1": 190, "symmetry": "A′ (⊥ b)", "relative_intensity": 0, "raman_active": true, "kinetic_energy": "Na 57%, Mn 29%"}, {"frequency_cm-1": 196, "symmetry": "A′ (⊥ b)", "relative_intensity": 5, "raman_active": true, "kinetic_energy": "Na 83%"}, {"frequency_cm-1": 200, "symmetry": "A″ (∥ b)", "relative_intensity": 0, "raman_active": true, "kinetic_energy": "Na 59%, Mn 24%, O 16%"}, {"frequency_cm-1": 208, "symmetry": "A′ (⊥ b)", "relative_intensity": 2, "raman_active": true, "kinetic_energy": "Na 79%, Mn 17%"}, {"frequency_cm-1": 223, "symmetry": "A″ (∥ b)", "relative_intensity": 4, "raman_active": true, "kinetic_energy": "Na 75%"}, {"frequency_cm-1": 233, "symmetry": "A′ (⊥ b)", "relative_intensity": 3, "raman_active": true, "kinetic_energy": "Na 59%, O 20%, Mn 17%"}, {"frequency_cm-1": 239, "symmetry": "A′ (⊥ b)", "relative_intensity": 16, "raman_active": true, "kinetic_energy": "Na 58%, O 35%"}, {"frequency_cm-1": 247, "symmetry": "A″ (∥ b)", "relative_intensity": 0, "raman_active": true, "kinetic_energy": "Na 66%, O 29%"}, {"frequency_cm-1": 259, "symmetry": "A″ (∥ b)", "relative_intensity": 12, "raman_active": true, "kinetic_energy": "Na 45%, O 33%"}, {"frequency_cm-1": 260, "symmetry": "A′ (⊥ b)", "relative_intensity": 0, "raman_active": true, "kinetic_energy": "Na 43%, O 41%"}, {"frequency_cm-1": 264, "symmetry": "A′ (⊥ b)", "relative_intensity": 31, "raman_active": true, "kinetic_energy": "O 34%, Mn 29%, Na 27%"}, {"frequency_cm-1": 288, "symmetry": "A″ (∥ b)", "relative_intensity": 0, "raman_active": true, "kinetic_energy": "Na 54%, O 25%, Mn 17%"}, {"frequency_cm-1": 301, "symmetry": "A″ (∥ b)", "relative_intensity": 22, "raman_active": true, "kinetic_energy": "O 53%, Mn 23%, Si 16%"}, {"frequency_cm-1": 304, "symmetry": "A′ (⊥ b)", "relative_intensity": 3, "raman_active": true, "kinetic_energy": "O 51%, Na 22%, Mn 18%"}, {"frequency_cm-1": 324, "symmetry": "A″ (∥ b)", "relative_intensity": 5, "raman_active": true, "kinetic_energy": "O 61%, Na 15%"}, {"frequency_cm-1": 325, "symmetry": "A′ (⊥ b)", "relative_intensity": 15, "raman_active": true, "kinetic_energy": "O 62%, Na 18%"}, {"frequency_cm-1": 356, "symmetry": "A′ (⊥ b)", "relative_intensity": 6, "raman_active": true, "kinetic_energy": "O 81%"}, {"frequency_cm-1": 356, "symmetry": "A″ (∥ b)", "relative_intensity": 1, "raman_active": true, "kinetic_energy": "O 70%, Mn 19%", "motion": "turns SiO₄ groups"}, {"frequency_cm-1": 382, "symmetry": "A′ (⊥ b)", "relative_intensity": 1, "raman_active": true, "kinetic_energy": "O 97%"}, {"frequency_cm-1": 383, "symmetry": "A″ (∥ b)", "relative_intensity": 0, "raman_active": true, "kinetic_energy": "O 93%", "motion": "bends SiO₄ groups"}, {"frequency_cm-1": 448, "symmetry": "A″ (∥ b)", "relative_intensity": 12, "raman_active": true, "kinetic_energy": "O 89%", "motion": "bends SiO₄ groups"}, {"frequency_cm-1": 451, "symmetry": "A′ (⊥ b)", "relative_intensity": 5, "raman_active": true, "kinetic_energy": "O 92%", "motion": "bends SiO₄ groups"}, {"frequency_cm-1": 503, "symmetry": "A″ (∥ b)", "relative_intensity": 3, "raman_active": true, "kinetic_energy": "O 71%, Si 24%", "motion": "bends SiO₄ groups"}, {"frequency_cm-1": 505, "symmetry": "A′ (⊥ b)", "relative_intensity": 4, "raman_active": true, "kinetic_energy": "O 70%, Si 24%", "motion": "bends SiO₄ groups"}, {"frequency_cm-1": 528, "symmetry": "A′ (⊥ b)", "relative_intensity": 19, "raman_active": true, "kinetic_energy": "O 73%, Si 24%", "motion": "bends SiO₄ groups"}, {"frequency_cm-1": 534, "symmetry": "A″ (∥ b)", "relative_intensity": 6, "raman_active": true, "kinetic_energy": "O 74%, Si 25%", "motion": "bends SiO₄ groups"}, {"frequency_cm-1": 542, "symmetry": "A′ (⊥ b)", "relative_intensity": 24, "raman_active": true, "kinetic_energy": "O 76%, Si 20%", "motion": "bends SiO₄ groups"}, {"frequency_cm-1": 570, "symmetry": "A″ (∥ b)", "relative_intensity": 2, "raman_active": true, "kinetic_energy": "O 83%", "motion": "bends SiO₄ groups"}, {"frequency_cm-1": 838, "symmetry": "A″ (∥ b)", "relative_intensity": 0, "raman_active": true, "kinetic_energy": "O 99%", "motion": "stretches Si–O symmetrically"}, {"frequency_cm-1": 839, "symmetry": "A′ (⊥ b)", "relative_intensity": 4, "raman_active": true, "kinetic_energy": "O 98%", "motion": "stretches Si–O symmetrically"}, {"frequency_cm-1": 867, "symmetry": "A′ (⊥ b)", "relative_intensity": 31, "raman_active": true, "kinetic_energy": "O 57%, Si 43%", "motion": "stretches Si–O antisymmetrically"}, {"frequency_cm-1": 877, "symmetry": "A′ (⊥ b)", "relative_intensity": 78, "raman_active": true, "kinetic_energy": "O 57%, Si 43%", "motion": "stretches Si–O antisymmetrically"}, {"frequency_cm-1": 880, "symmetry": "A″ (∥ b)", "relative_intensity": 100, "raman_active": true, "kinetic_energy": "O 56%, Si 44%", "motion": "stretches Si–O antisymmetrically"}, {"frequency_cm-1": 882, "symmetry": "A′ (⊥ b)", "relative_intensity": 89, "raman_active": true, "kinetic_energy": "O 59%, Si 41%", "motion": "stretches Si–O antisymmetrically"}, {"frequency_cm-1": 894, "symmetry": "A″ (∥ b)", "relative_intensity": 2, "raman_active": true, "kinetic_energy": "O 56%, Si 43%", "motion": "stretches Si–O antisymmetrically"}, {"frequency_cm-1": 938, "symmetry": "A″ (∥ b)", "relative_intensity": 10, "raman_active": true, "kinetic_energy": "O 58%, Si 42%", "motion": "stretches Si–O antisymmetrically"}]}, "ground_state": {"method": "r²SCAN+U", "program": "dft", "energy_above_hull_meV_per_atom": 0, "magnetic_order": "antiferromagnetic"}, "notes_on_the_results": {"notes": ["The second strongest line, at 882 cm⁻¹, is 89% as strong as the strongest, so a small error could make them change places.", "The Born charges, as means over directions and each element's atoms, are 1.05 for Na, 2.00 for Mn, 2.91 for Si and −1.75 for O. A line's dipole needn't follow from the mean Born charges, since their principal values run from −2.60 to −1.22 for O."]}, "run_times": {"this_property": ["r²SCAN+U finite-difference Γ-point phonons with their ground state (32 atoms, 3×3×3 k-mesh, spin-polarised): 29 min on 16 vCPUs (Intel Xeon).", "r²SCAN+U single point with Berry-phase polarisation, 49 runs (32 atoms, 3×3×3 k-mesh, spin-polarised): 12 to 51 s each on 16 vCPUs, summing to 27 min.", "HSE06 single point (32 atoms, 8 k-points, spin-polarised): 1.9 min on 16 vCPUs (Intel Xeon).", "HSE06 DFPT permittivity and Born charges with their ground state (32 atoms, 8 k-points, further k-points of its own for the field's response, spin-polarised): 7.2 min on 32 vCPUs (Intel Xeon).", "Together these used 19 vCPU-hours."]}}